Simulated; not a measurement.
{"material": "amorphous SiO₂/largely crystalline HfO₂ with an oxide layer of 75% Mo and 25% Pa", "family": "dipole layers between amorphous silica and largely crystalline hafnia", "design": {"dopant": "Pa", "codopant": "Mo", "share": 75}, "added_cations_1e14_per_cm2": {"Mo": 5.44, "Pa": 1.81}, "method": "Learned potentials made this structure. NEP89 quenched the two films, and PET-MAD relaxed them, and then, with every mass set to 25 u, melted the middle of the stack at 5000 K, held it at 3200 K for 4.5 ps, cooled it to 1400 K in 9 ps and then to 100 K, and relaxed it. r²SCAN at 500 eV (PAW, Γ point, dipole correction) then relaxed it for up to 12 steps, towards 0.12 eV/Å. Atoms tagged 0 stayed where the potentials put them, and those tagged 2 moved as one body. The undoped stacks' and crystalline oxides' values were calculated beforehand in the DFT code, with the same PAW files. A threshold shift is the vacuum step of a blank, which is the same stack with a layer of HfO₂, less this stack's.", "check_against_measurements": "This method missed its check: for six elements, differences between mean shifts were 0.32 V off, where 0.25 was allowed and predicting no change gives 0.44. That supports a large change's direction, and not its size. The other quantities are unchecked. No measured shift was compared for Mo. No measured shift was compared for Pa.", "limits": "There is no silicon channel, gate metal or fixed charge, and the layer was put at the interface by hand. The potentials have no explicit long-range electrostatics. PET-MAD's energies favour large dipoles more than r²SCAN's do, so it probably exaggerates differences between layers. The slab's free faces can set its gap. The melt's height is fixed by an assumed volume for each oxide, which the added thickness mostly repeats.", "note": "This is one small glass. Its step scatters from glass to glass by 0.6 to 1.2 V, depending on the layer, so only the mean of many is a prediction. A state's shares are as the DFT code divides it among the atoms, and another division would give other shares.", "zero_of_the_shifts": "The blank only adds HfO₂ to HfO₂, which should shift nothing, yet its vacuum step lies 0.26 ± 0.05 V from that of the stack with no layer, for an unknown cause. So the zero of these shifts is unsure by about that much, and those from the blank were mostly more negative than the measured ones. This layer's mean shift is negative from the blank and positive from the stack with no layer, so the calculation doesn't show which way it moves a threshold.", "threshold_shift_of_all_cells_V": {"mean": -0.238, "standard_error": 0.08, "cells": 124, "mean_from_the_stack_with_no_layer": 0.026}, "r2SCAN": {"vacuum_step_hafnia_less_silica_eV": -1.645, "slab_gap_eV": 2.429, "highest_filled_state_shares": {"Si": 0.0, "O": 0.95, "Hf": 0.04, "Mo": 0.0, "Pa": 0.0}, "lowest_empty_state_shares": {"Si": 0.0, "O": 0.35, "Hf": 0.01, "Mo": 0.52, "Pa": 0.11}, "threshold_shift_V": -0.049, "largest_force_left_eV_per_angstrom": 0.098, "dopants": {"Mo": {"effective_coordination_number": 3.87, "oxygen_bond_angstrom": 1.774, "share_of_its_oxygens_on_Si": 0.09, "share_of_its_oxygens_on_Hf": 0.36}, "Pa": {"effective_coordination_number": 5.96, "oxygen_bond_angstrom": 2.217, "share_of_its_oxygens_on_Si": 0.31, "share_of_its_oxygens_on_Hf": 0.38}}, "Si_O_Si_bridges": 44, "oxygens_on_one_Si": 8, "O_O_bonds": 0}, "structure_from_the_learned_potentials": {"cell_angstrom": [10.5, 10.5, 31.0], "elements": "Si O O O O O Si O O O O O Si Si O Si O O O Si O O O Si O Si Si Si O O Si Si O Si Si Si O O O Si Si O Si O O Si O O O O O Si O Si O O O O Si O Si O Si O O O O O O O O O O O O O O O Hf Hf O O O O O Hf Hf Hf Hf O O O O O O O Hf O Hf Hf O Hf O Hf Hf O O O O O Hf O O O O O O Hf O O O Hf O O Hf Hf O Hf O O Hf O Hf Hf O Hf O O O O O O Hf Hf Mo O O O Mo Mo O O O Mo O O O O O O O O O O O O O O Pa O Mo Pa O Mo O", "tags": "1101111100111111100001001000011101100010000010000010101010100010111001111112221212212121112122112122222122211121121221121211111222122122111222111111111111111111111111111111111", "positions_angstrom": [[9.924, 2.95, 11.571], [3.096, 5.288, 18.134], [5.498, 1.942, 7.968], [1.415, 5.709, 13.033], [8.895, 2.498, 12.77], [3.527, 7.674, 10.171], [2.423, 6.661, 9.608], [2.225, 7.038, 16.028], [8.62, 5.064, 6.869], [3.021, 6.167, 8.175], [1.941, 0.138, 11.44], [9.796, 6.552, 11.576], [4.844, 8.41, 10.707], [7.463, 2.089, 13.436], [10.157, 7.514, 14.041], [0.389, 6.945, 12.706], [8.365, 6.011, 9.308], [2.45, 4.68, 5.966], [6.457, 4.384, 8.197], [3.416, 8.642, 6.43], [3.221, 0.674, 7.608], [9.16, 4.16, 10.868], [1.993, 8.897, 7.226], [6.089, 3.212, 7.146], [3.533, 4.033, 12.289], [8.752, 9.887, 7.491], [2.376, 6.126, 6.66], [6.188, 8.374, 7.98], [5.011, 3.895, 6.143], [3.713, 1.613, 10.069], [2.028, 4.609, 11.985], [3.481, 0.635, 11.35], [9.232, 0.253, 6.191], [8.66, 5.676, 10.852], [4.508, 2.919, 13.005], [0.744, 7.982, 7.752], [3.233, 3.182, 7.961], [9.786, 8.64, 7.663], [1.06, 7.495, 9.269], [7.53, 5.58, 7.984], [8.826, 3.444, 6.77], [0.48, 1.343, 7.809], [0.002, 1.269, 6.249], [3.533, 9.895, 5.399], [2.118, 5.383, 10.554], [3.462, 3.5, 6.362], [7.404, 2.807, 6.298], [4.726, 8.61, 7.363], [8.807, 0.345, 8.81], [3.287, 2.171, 5.455], [8.501, 0.196, 16.233], [3.953, 1.818, 8.51], [10.158, 1.825, 10.425], [2.821, 0.724, 6.002], [5.334, 7.587, 11.978], [9.991, 2.781, 5.842], [3.856, 1.484, 12.672], [9.069, 2.975, 8.312], [6.501, 6.787, 12.722], [6.768, 6.92, 7.562], [9.789, 1.638, 8.869], [0.836, 6.633, 6.822], [1.235, 9.658, 12.531], [7.237, 9.408, 7.317], [4.492, 9.906, 11.181], [10.208, 10.059, 12.938], [2.23, 9.679, 13.822], [3.229, 7.18, 5.748], [1.272, 0.677, 5.488], [5.028, 3.567, 16.939], [0.93, 3.39, 12.025], [6.023, 8.498, 9.586], [1.051, 5.618, 21.405], [9.026, 5.442, 21.941], [9.057, 1.938, 21.884], [10.135, 5.44, 25.552], [2.078, 5.446, 25.591], [7.646, 3.698, 23.783], [2.567, 1.996, 20.248], [0.93, 0.191, 25.172], [2.341, 9.55, 17.397], [10.172, 3.69, 23.594], [2.079, 8.94, 25.591], [6.628, 0.152, 19.934], [4.88, 5.452, 25.533], [10.462, 0.19, 21.381], [3.51, 8.945, 24.056], [10.444, 3.696, 21.413], [2.692, 5.261, 20.219], [3.799, 9.01, 21.821], [4.881, 1.952, 25.534], [7.9, 5.384, 15.396], [10.172, 7.192, 23.595], [4.921, 7.197, 23.574], [1.067, 1.927, 21.675], [7.9, 5.621, 18.122], [8.763, 5.448, 24.079], [1.384, 3.674, 19.902], [8.763, 1.948, 24.078], [0.93, 7.193, 25.173], [7.648, 7.2, 23.783], [6.171, 0.2, 25.166], [4.88, 8.95, 25.53], [5.913, 4.709, 15.357], [0.932, 3.692, 25.173], [2.392, 0.192, 23.773], [4.92, 3.695, 23.578], [1.382, 0.318, 19.769], [9.094, 3.722, 19.989], [3.796, 5.43, 21.93], [6.173, 3.699, 25.166], [5.22, 6.306, 16.356], [6.357, 1.93, 21.71], [7.32, 5.45, 25.596], [3.79, 1.896, 21.93], [2.395, 3.695, 23.776], [10.135, 8.948, 25.55], [7.744, 8.963, 20.362], [3.626, 7.154, 20.023], [2.082, 1.942, 25.591], [3.92, 0.328, 19.874], [6.173, 7.2, 25.163], [6.566, 7.26, 19.964], [9.068, 7.251, 19.994], [5.152, 7.236, 21.461], [7.748, 5.456, 20.275], [6.337, 8.954, 21.818], [3.512, 1.945, 24.059], [7.323, 1.951, 25.601], [7.644, 0.202, 23.784], [5.283, 3.686, 21.509], [7.32, 8.951, 25.597], [3.511, 5.447, 24.058], [5.212, 0.202, 21.464], [2.392, 7.195, 23.771], [8.762, 8.951, 24.077], [9.052, 8.975, 21.966], [7.499, 0.504, 13.754], [6.301, 5.493, 21.74], [4.919, 0.198, 23.577], [10.14, 1.942, 25.547], [10.171, 0.188, 23.592], [10.319, 7.202, 21.511], [7.79, 1.96, 20.208], [5.174, 8.148, 16.471], [10.496, 5.224, 16.863], [3.977, 8.978, 15.442], [7.48, 7.912, 13.387], [3.432, 2.845, 16.525], [1.724, 6.003, 17.263], [9.091, 0.158, 19.961], [2.889, 2.218, 18.044], [9.109, 7.74, 16.604], [2.202, 10.043, 15.675], [1.254, 8.131, 12.012], [7.292, 5.855, 11.672], [5.783, 5.755, 13.733], [6.142, 2.74, 12.676], [7.292, 2.775, 15.012], [2.849, 1.249, 15.59], [0.474, 10.061, 15.622], [6.638, 3.728, 19.98], [4.51, 3.316, 14.581], [1.273, 7.035, 18.642], [1.04, 8.78, 21.176], [6.754, 8.662, 15.992], [3.908, 3.64, 20.072], [7.694, 2.139, 18.008], [8.809, 9.227, 14.367], [4.799, 8.637, 18.092], [7.283, 1.433, 16.46], [2.684, 9.085, 19.647], [5.727, 0.753, 16.568], [8.861, 6.044, 16.735], [2.285, 4.079, 16.107]]}, "structure_after_r2SCAN": {"cell_angstrom": [10.5, 10.5, 31.0], "elements": "Si O O O O O Si O O O O O Si Si O Si O O O Si O O O Si O Si Si Si O O Si Si O Si Si Si O O O Si Si O Si O O Si O O O O O Si O Si O O O O Si O Si O Si O O O O O O O O O O O O O O O Hf Hf O O O O O Hf Hf Hf Hf O O O O O O O Hf O Hf Hf O Hf O Hf Hf O O O O O Hf O O O O O O Hf O O O Hf O O Hf Hf O Hf O O Hf O Hf Hf O Hf O O O O O O Hf Hf Mo O O O Mo Mo O O O Mo O O O O O O O O O O O O O O Pa O Mo Pa O Mo O", "tags": "1101111100111111100001001000011101100010000010000010101010100010111001111112221212212121112122112122222122211121121221121211111222122122111222111111111111111111111111111111111", "positions_angstrom": [[10.079, 3.006, 11.542], [3.619, 5.617, 18.157], [5.498, 1.942, 7.968], [1.48, 5.737, 13.026], [9.063, 2.601, 12.763], [3.57, 7.73, 10.16], [2.472, 6.702, 9.604], [2.479, 7.327, 16.186], [8.62, 5.064, 6.869], [3.021, 6.167, 8.175], [2.076, 0.225, 11.609], [9.966, 6.67, 11.476], [4.895, 8.436, 10.716], [7.642, 2.162, 13.425], [10.185, 7.546, 13.987], [0.492, 7.004, 12.687], [8.407, 6.025, 9.282], [2.45, 4.68, 5.966], [6.457, 4.384, 8.197], [3.416, 8.642, 6.43], [3.221, 0.674, 7.608], [9.368, 4.252, 10.85], [1.993, 8.897, 7.226], [6.089, 3.212, 7.146], [3.665, 4.11, 12.361], [8.752, 9.887, 7.491], [2.376, 6.126, 6.66], [6.188, 8.374, 7.98], [5.011, 3.895, 6.143], [3.767, 1.619, 10.08], [2.155, 4.651, 12.0], [3.612, 0.696, 11.41], [9.232, 0.253, 6.191], [8.82, 5.752, 10.81], [4.69, 3.014, 13.044], [0.744, 7.982, 7.752], [3.233, 3.182, 7.961], [9.786, 8.64, 7.663], [1.094, 7.512, 9.274], [7.53, 5.58, 7.984], [8.826, 3.444, 6.77], [0.48, 1.343, 7.809], [0.002, 1.269, 6.249], [3.533, 9.895, 5.399], [2.243, 5.429, 10.576], [3.462, 3.5, 6.362], [7.404, 2.807, 6.298], [4.726, 8.61, 7.363], [8.807, 0.345, 8.81], [3.287, 2.171, 5.455], [8.83, 0.431, 16.174], [3.953, 1.818, 8.51], [10.208, 1.85, 10.412], [2.821, 0.724, 6.002], [5.417, 7.568, 11.952], [9.991, 2.781, 5.842], [4.063, 1.57, 12.694], [9.069, 2.975, 8.312], [6.657, 6.874, 12.69], [6.768, 6.92, 7.562], [9.789, 1.638, 8.869], [0.836, 6.633, 6.822], [1.456, 9.721, 12.725], [7.237, 9.408, 7.317], [4.576, 9.926, 11.235], [10.447, 10.14, 13.191], [2.51, 9.736, 13.972], [3.229, 7.18, 5.748], [1.272, 0.677, 5.488], [5.416, 3.703, 16.95], [1.101, 3.394, 11.99], [6.057, 8.525, 9.584], [1.676, 5.966, 21.52], [9.651, 5.802, 22.031], [9.682, 2.295, 21.966], [10.778, 5.809, 25.647], [2.721, 5.815, 25.686], [8.289, 4.067, 23.878], [3.17, 2.362, 20.351], [1.573, 0.56, 25.267], [2.833, 9.732, 17.561], [10.815, 4.059, 23.69], [2.722, 9.309, 25.686], [7.231, 0.498, 20.025], [5.522, 5.821, 25.628], [11.059, 0.566, 21.488], [4.153, 9.314, 24.152], [11.053, 4.064, 21.502], [3.282, 5.636, 20.287], [4.414, 9.377, 21.883], [5.524, 2.32, 25.63], [8.239, 5.396, 15.535], [10.815, 7.561, 23.69], [5.564, 7.566, 23.67], [1.688, 2.309, 21.783], [8.368, 5.948, 18.231], [9.406, 5.817, 24.174], [1.979, 4.037, 19.981], [9.405, 2.317, 24.174], [1.573, 7.562, 25.269], [8.291, 7.569, 23.879], [6.814, 0.569, 25.262], [5.522, 9.318, 25.626], [6.249, 4.818, 15.38], [1.574, 4.061, 25.269], [3.035, 0.561, 23.868], [5.562, 4.064, 23.674], [1.995, 0.666, 19.927], [9.696, 4.08, 20.071], [4.416, 5.793, 22.006], [6.815, 4.068, 25.261], [5.665, 6.484, 16.392], [6.983, 2.291, 21.794], [7.962, 5.819, 25.691], [4.428, 2.27, 22.016], [3.037, 4.064, 23.872], [10.778, 9.317, 25.646], [8.347, 9.319, 20.481], [4.211, 7.515, 20.115], [2.724, 2.31, 25.686], [4.52, 0.663, 19.971], [6.815, 7.569, 25.258], [7.148, 7.632, 20.062], [9.652, 7.603, 20.1], [5.754, 7.586, 21.554], [8.344, 5.817, 20.383], [6.954, 9.314, 21.931], [4.154, 2.314, 24.154], [7.965, 2.32, 25.696], [8.287, 0.57, 23.88], [5.879, 4.047, 21.59], [7.962, 9.32, 25.692], [4.153, 5.816, 24.154], [5.836, 0.573, 21.557], [3.034, 7.564, 23.867], [9.405, 9.32, 24.173], [9.687, 9.338, 22.06], [7.694, 0.57, 13.692], [6.92, 5.857, 21.841], [5.562, 0.567, 23.673], [10.782, 2.311, 25.643], [10.813, 0.557, 23.687], [10.927, 7.542, 21.606], [8.392, 2.321, 20.291], [5.603, 8.313, 16.494], [10.895, 5.419, 17.003], [4.358, 9.079, 15.517], [7.588, 8.055, 13.326], [3.783, 3.0, 16.577], [2.127, 6.223, 17.426], [9.702, 0.522, 20.06], [3.344, 2.443, 18.154], [9.455, 7.888, 16.522], [2.537, 10.15, 15.827], [1.422, 8.216, 12.137], [7.487, 5.934, 11.687], [6.04, 5.839, 13.765], [6.321, 2.836, 12.69], [7.525, 2.857, 15.0], [3.124, 1.39, 15.712], [0.842, 10.14, 15.874], [7.235, 4.086, 20.071], [4.752, 3.418, 14.622], [1.738, 7.192, 18.863], [1.66, 9.114, 21.265], [7.163, 8.875, 15.892], [4.495, 4.011, 20.143], [8.183, 2.4, 18.052], [8.907, 9.3, 14.395], [5.319, 8.827, 18.112], [7.651, 1.658, 16.555], [3.27, 9.449, 19.796], [6.141, 0.914, 16.772], [9.259, 6.194, 16.771], [2.649, 4.267, 16.253]]}, "run_times": ["melt and quench of 2 cells with the learned potential PET-MAD, 64 runs (175 atoms): 2,319 to 5,600 s each on 4 vCPUs (AMD EPYC, Intel Xeon).", "r²SCAN relaxation, 127 runs (175 atoms): 278 to 2,631 s each on 16 vCPUs (AMD EPYC, Intel Xeon).", "HSE06 single point, 4 runs (175 atoms): 526 to 1,227 s each on 16 vCPUs (AMD EPYC, Intel Xeon)."]}